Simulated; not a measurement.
{"formula": "CaMn2O6", "space_group": "C2/m", "property": "refractive index and optical absorption", "method": {"name": "r²SCAN+U by independent particles, moved to HSE06's gap, without excitons, local fields, phonons or spin–orbit coupling", "program": "dft", "known_error": "We have no test on magnets, and in our tests on 54 other crystals with direct gaps over 1.2 eV, it missed the refractive index measured below the gap by 3% on average."}, "notes": ["HSE06 can hold up moments and open a false gap in a compound that is really a metal, as many with one d electron or a mixed valence are.", "The onsets share the error of HSE06's gap. In our tests on 44 magnetic insulators of 3d metals, HSE06 missed the measured gap, mostly an edge of absorption, by 0.7 eV on average, and was usually too wide.", "The remaining notes are on the crystal's structure and ground state.", "In our tests on oxides, the gap in r²SCAN with a U missed measured ones by 0.5 eV on average, and was about as often too wide as too narrow.", "r²SCAN+U can choose the wrong magnetic order, or give one to a crystal that really has none."], "caution": "Some of these results are doubtful; see the notes after them.", "values": {"refractive_index_at_long_wavelengths": 2.55, "electronic_permittivity": 6.58, "refractive_index_at_589_nm": 3.49, "refractive_index_at_589_nm_by_polarisation": {"along b": 2.12, "at 3° from c": 3.12, "nearly perpendicular to the bc plane": 5.14}, "birefringence_at_long_wavelengths": 0.595, "birefringence_at_589_nm": 3.016, "abbe_number": null, "onset_of_direct_absorption_at_1_per_μm_eV": 1.88, "onset_above_band_gap_eV": 0.11, "onset_of_direct_absorption_at_10_per_μm_eV": 1.99, "direct_absorption_at_589_nm_per_μm": 15, "efficiency_of_an_ideal_solar_cell_0.5_μm_thick_by_direct_absorption_percent": 23.6}, "structure": {"cell": {"a": 4.717, "b": 8.885, "c": 5.057, "beta": 90.49}, "sites": [["Ca", "2a", 0, 0, 0], ["Mn", "4h", 0, 0.3445, 0.5], ["O", "4i", 0.387, 0, 0.7169], ["O", "8j", 0.1573, 0.1782, 0.315]], "relaxed_in": "r²SCAN+U (U = 1.7 eV on Mn)", "starting_structure": "a calculated one from the Open Quantum Materials Database"}, "ground_state": {"method": "r²SCAN+U", "program": "dft", "energy_above_hull_meV_per_atom": 176, "magnetic_order": "antiferromagnetic", "kind_of_order_is_decided_in_this_method": false}, "notes_on_the_results": {"notes": ["Every transition is moved up by 1.30 eV, which makes the least direct gap 1.88 eV, as in HSE06. The band gap in HSE06 is 1.76 eV, and without phonons nothing is absorbed between the two.", "The transition across r²SCAN+U's least direct gap is weak: its Kane energy 2|p|²/m is 0.04 eV, as a mean over polarisations. No transition at that point up to 3.0 eV higher has a mean Kane energy of 1 eV.", "Some polarisation reaches 1 per μm at 1.88 eV, and at 2.06 eV all of them do, a spread of 0.18 eV. The first polarisation lies along b and the last at 30° from c, 90° apart.", "Up to 9 eV, the mean ε₂, smoothed, has peaks of 7.7 at 2.5 eV, 5.4 at 3.2 eV, 9.6 at 5.7 eV and 5.0 at 8.2 eV.", "Light of 589 nm lies above the direct gap, so the index there is the real part of a complex one, which we haven't tested and which can change fast with the wavelength. The mean index doesn't rise from 656 nm to 486, where it is 3.40 and 2.47, so it has no Abbe number.", "The mean indices, the absorption, its onsets and the efficiency are from n and k averaged over the three principal polarisations, whose permittivities are the eigenvalues of the complex tensor. The electronic permittivity is the mean of those eigenvalues in the static limit, and so needn't be the mean index squared. At 589 nm the three polarisations have indices of 2.12, 3.30 and 5.04, and coefficients 4πk/λ of 10, 6.5 and 29 per μm. The principal polarisations aren't all linear here, so their indices differ from those of linear ones, which give the birefringence. The onsets that are given for single polarisations are for linear ones, which needn't be these. Where the polarisations differ much, a real film or powder can be far from their mean, depending on its grains' size and orientation.", "Sunlight (AM1.5G) offers 20.7 mA/cm² above the band gap of 1.76 eV, of which a film 500 nm thick on a mirror, with no reflection at its front, absorbs 17.5 by direct transitions. With only the radiative loss of a perfect absorber with that gap, a film's efficiency would be 23.6%. That is as uncertain as the absorption near the edge.", "The shift exceeds the gap that it corrects, so the strength of the absorption near the edge is uncertain. Where that absorption is strong, the index is uncertain too, even at long wavelengths. In a magnet one shift for all transitions is crude, and those within an ion's own shell, which colour many such crystals, are missing.", "The remaining notes are on the crystal's structure and ground state.", "The crystal's relaxation began in space group P-31m with 9 atoms in the primitive cell, and didn't keep that symmetry.", "The magnetic order is undecided, since the states that were compared may fill their orbitals differently.", "Against the structure on which the magnetic orders were first compared, the lowest one's relaxation strains the crystal by up to 4.7% and shifts atoms by up to 0.19 Å."]}, "run_times": {"this_property": ["HSE06 single point with band energies (18 atoms, 32 k-points, bands at 3 k-points, spin-polarised): 51 s on 16 vCPUs (AMD EPYC).", "r²SCAN+U single point with independent-particle optics, 2 runs (18 atoms, 180 k-points, spin-polarised): 31 s (1 k-point for the optics, 53 empty bands) and 12 min (79 empty bands) on 16 vCPUs (AMD EPYC).", "Together these used 3.5 vCPU-hours."]}}